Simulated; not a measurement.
{"formula": "Rb2S3", "space_group": "Cmc2_1", "property": "Seebeck coefficient against doping and temperature", "of": {"carriers": "electrons"}, "method": {"name": "Boltzmann equation at a constant relaxation time, on HSE06's bands with spin–orbit coupling, as our own script fitted them to its levels and r²SCAN's", "program": "The DFT code and BoltzTraP2 26.3.1", "known_error": "In our only tests with gaps over 1 eV in r²SCAN, on three oxides and TiCoSb, whose gaps reach 2.2 eV, it fell short of all 14 measured coefficients, typically by a third."}, "notes": ["BoltzTraP2 interpolated the bands from 225 k-points that symmetry leaves distinct, and misses further points near the edges by about 1 meV.", "Each mass is that of one parabolic band with as many electrons and the same conductivity or Seebeck coefficient.", "While one sign of carrier conducts, the coefficient depends on how the relaxation time changes with energy, and not on its length. The second set of values has scattering in proportion to the density of states, which in doped crystals missed measurements by more, nearly always falling short, and sometimes had the wrong sign.", "The highest power factor is sought among the dopings of 10¹⁷ to 10²¹ per cm³ that give the coefficient the carriers' own sign, and leave the Fermi level within 0.5 eV of the gap.", "Doping only moves the Fermi level in the static crystal's bands, which is crude at 10²¹ per cm³. Phonon drag and polarons are left out, and whether the crystal can be so doped or so heated isn't calculated.", "The remaining notes are on the crystal's structure and ground state.", "The gap in r²SCAN+rVV10 is typically 20 to 30% too narrow, by our tests."], "caution": "Some of these results are doubtful; see the notes after them.", "structure": {"cell": {"a": 7.449, "b": 10.387, "c": 7.616}, "sites": [["Rb", "4a", 0, 0.0733, 0], ["Rb", "4a", 0, 0.3957, 0.2258], ["S", "4a", 0, 0.2949, 0.6869], ["S", "8b", 0.2248, 0.3383, 0.8406]], "relaxed_in": "r²SCAN+rVV10", "starting_structure": "a measured one from the Crystallography Open Database"}, "values": {"net_doping_per_cm3": [1e+18, 1e+19, 1e+20, 1e+21], "seebeck_coefficient_microvolt_per_K": {"300 K": [-482, -287, -116, -27], "600 K": [-574, -377, -190, -53], "900 K": [-628, -430, -237, -75]}, "seebeck_coefficient_with_scattering_by_density_of_states_microvolt_per_K": {"300 K": [-432, -239, -79, -20], "600 K": [-521, -324, -141, -36], "900 K": [-574, -376, -187, -50]}, "seebeck_coefficient_by_axis_microvolt_per_K": {"a": {"300 K": [-483, -287, -116, -28], "600 K": [-576, -379, -192, -54], "900 K": [-630, -432, -240, -76]}, "b": {"300 K": [-481, -285, -108, 6], "600 K": [-554, -356, -162, 0], "900 K": [-589, -391, -194, -20]}, "c": {"300 K": [-482, -287, -116, -27], "600 K": [-575, -378, -191, -53], "900 K": [-628, -430, -238, -75]}}, "conductivity_over_relaxation_time_1e18_per_ohm_m_s": {"300 K": [0.046, 0.46, 4.4, 35], "600 K": [0.043, 0.43, 4.2, 35], "900 K": [0.041, 0.41, 4.0, 33]}, "conductivity_over_relaxation_time_by_axis_1e18_per_ohm_m_s": {"a": {"300 K": [0.088, 0.88, 8.6, 71], "600 K": [0.084, 0.84, 8.2, 69], "900 K": [0.08, 0.8, 7.8, 67]}, "b": {"300 K": [0.0072, 0.072, 0.69, 2.1], "600 K": [0.0063, 0.063, 0.58, 2.0], "900 K": [0.0052, 0.051, 0.47, 2.0]}, "c": {"300 K": [0.042, 0.42, 4.1, 33], "600 K": [0.04, 0.4, 3.9, 32], "900 K": [0.038, 0.38, 3.7, 31]}}, "fermi_level_above_the_conduction_band_bottom_eV": {"300 K": [-0.08, -0.02, 0.08, 0.34], "600 K": [-0.22, -0.09, 0.05, 0.34], "900 K": [-0.38, -0.19, 0.0, 0.33]}, "conductivity_mass_in_electron_masses": {"300 K": [0.62, 0.62, 0.64, 0.8], "600 K": [0.65, 0.65, 0.67, 0.82], "900 K": [0.69, 0.69, 0.7, 0.85]}, "seebeck_mass_in_electron_masses": {"300 K": [0.92, 0.92, 0.93, 0.9], "600 K": [0.94, 0.94, 0.95, 0.89], "900 K": [0.94, 0.94, 0.95, 0.86]}, "highest_power_factor_over_relaxation_time_1e10_W_per_m_K2_s": {"300 K": 6.0, "600 K": 17, "900 K": 27}, "doping_at_that_power_factor_per_cm3": {"300 K": 7e+19, "600 K": 2e+20, "900 K": 3e+20}, "seebeck_coefficient_at_that_power_factor_microvolt_per_K": {"300 K": -135, "600 K": -137, "900 K": -153}, "gap_of_these_bands_eV": 2.39}, "ground_state": {"method": "r²SCAN+rVV10", "program": "dft", "energy_above_hull_meV_per_atom": 0, "magnetic_order": "none"}, "notes_on_the_results": {"notes": ["The bands are r²SCAN's, corrected by a fit to HSE06's own levels at 39 k-points. Near the edges the fit misses a point that is left out of it by about 2 meV, on average.", "The bands have a gap of 2.39 eV, against a gap of 1.61 eV in r²SCAN with spin–orbit coupling.", "Within 0.3 eV of their bottom, the conduction bands have minima at the zone-boundary point k = (0, 1, 0) (one valley). Here k is in the reciprocal axes of the conventional cell. Valleys with a barrier of under 15 meV between them count as one.", "The values without an axis are for grains of all orientations side by side. It can conduct under 5% as well along b as it does at best, so the coefficient there is of little use.", "The remaining notes are on the crystal's structure and ground state.", "Learned potentials relaxed some other structures of this formula and put them higher, and DFT didn't calculate them, so one may still be lower."]}, "run_times": {"this_property": ["r²SCAN single point, 2 runs (10 atoms): 7 s (36 k-points) and 15 s (128 k-points) on 4 vCPUs (Intel Xeon 6975P-C).", "r²SCAN single point with band energies, 3 runs (10 atoms, 36 k-points): from 6 s (bands at 7 k-points) to 18 s (bands at 11 k-points) on 4 vCPUs, summing to 35 s.", "r²SCAN+SOC single point with band energies, 4 runs (10 atoms, 36 k-points): from 8 s (bands at 8 k-points) to 34 s (bands at 131 k-points) on 16 vCPUs (Intel Xeon), summing to 1.7 min.", "r²SCAN+SOC single point with band energies (10 atoms, 36 k-points, bands at 3 k-points): 28 s on 4 vCPUs (Intel Xeon).", "Gaussian-process model of a hybrid's correction to the bands, 3 runs: 1 to 2 s each on 4 vCPUs, summing to 5 s.", "HSE06+SOC single point with band energies, 2 runs (10 atoms, 3×3×3 k-mesh, light settings): 1.8 min (bands at 18 k-points) and 1.9 min (bands at 13 k-points) on 16 vCPUs (Intel Xeon).", "BoltzTraP2, band interpolation and Boltzmann transport (10 atoms, 12 bands, 225 irreducible k-points): 4 s on 4 vCPUs (Intel Xeon).", "BoltzTraP2, band interpolation and search for valleys (10 atoms, 12 bands, 225 irreducible k-points): 3 s on 4 vCPUs (Intel Xeon).", "Together these used 92 vCPU-minutes."]}}